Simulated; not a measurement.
{"formula": "CaF2", "space_group": "Fm-3m", "property": "a dopant's or impurity's charge states, levels and formation energy", "of": {"defect": "interstitial Cr"}, "series": ["Guests between the atoms in CaF2 (Fm-3m)", "Cr between the atoms in different crystals"], "results": {"r²SCAN": {"method": {"name": "r²SCAN supercell at one k-point, searched from several starting structures in PBEsol, corrected for its size, and set against HSE06's band edges, with the energies of the states that are stable or nearly so from a larger supercell of 117 atoms", "program": "VASP 6.6.1 for the supercells and the alignment of the band edges, and our DFT code for the host's permittivities, gap in HSE06 and competing phases, with our own scripts for the search, the relaxations and the size correction", "known_error": "As it's run here, against 10 measured levels of interstitials (all in Si or Ge), this method was 0.08 eV off on average, or 7% of the gap (18% at worst), where guessing mid-gap is 27% off. Any that it didn't find in the gap (2) count as at its edge. That passed our mark. The tests of the method as it's run here weren't blind: the calculation, and our rules for which values count, were refined after results on those cases had been seen, though nothing was fitted to them. Formation energies were checked only for 8 interstitial 3d metals in Si, and were 0.43 eV (16%) from measured ones on average, and mostly too low.", "formation_energies": "They are VASP's, all lowered by 0.18 eV, which is our DFT code's difference from it on single points at a charge of +2, each with its own elements. That is because VASP's PAW files here are lighter. At a charge of +4 the shifted energy still lies about 0.18 eV above our DFT code's."}, "values": {"host_band_gap_in_HSE06_eV": 9.44, "stable_charges": [4, 3, 2, 1, -1, -3, -4], "further_charges_may_be_stable": true, "transition_levels": [{"charges": "+4/+3", "above_valence_band_eV": 0.39, "below_conduction_band_eV": 9.06}, {"charges": "+3/+2", "above_valence_band_eV": 3.33, "below_conduction_band_eV": 6.11}, {"charges": "+2/+1", "above_valence_band_eV": 5.72, "below_conduction_band_eV": 3.73}, {"charges": "+1/-1", "above_valence_band_eV": 8.22, "below_conduction_band_eV": 1.22}, {"charges": "-1/-3", "above_valence_band_eV": 8.76, "below_conduction_band_eV": 0.69}, {"charges": "-3/-4", "above_valence_band_eV": 9.34, "below_conduction_band_eV": 0.1}], "formation_energy_with_fermi_level_at_valence_band_top_eV": {"+4": -11.14, "+3": -10.75, "+2": -7.42, "+1": -1.71, "0": 7.1, "-1": 14.74, "-2": 23.66, "-3": 32.25, "-4": 41.59}, "formation_energy_with_fermi_level_in_mid_gap_eV": 2.02, "growth_for_these_energies": {"favours_the_defect": "most", "chemical_potentials_from_elements_at_0_K_eV": {"Cr": 0.0}, "in_equilibrium_with": ["elemental Cr"]}, "unpaired_electrons": {"+4": 2, "+3": 3, "+2": 4, "+1": 5, "-1": 5, "-3": 3, "-4": 4}}, "bader_charges": {"method": "Bader's partition of r²SCAN's density in our DFT code, on VASP's structures and spins, in units of e. They are usually much smaller than formal charges.", "by_the_cell's_charge": {"+2": {"guest": 1.54, "nearest_neighbours": [{"element": "F", "count": 8, "mean_charge": -0.83, "in_the_perfect_crystal": -0.85}]}, "+1": {"guest": 0.98, "nearest_neighbours": [{"element": "F", "count": 8, "mean_charge": -0.85, "in_the_perfect_crystal": -0.85}]}, "−1": {"guest": -0.31, "nearest_neighbours": [{"element": "F", "count": 4, "mean_charge": -0.85, "in_the_perfect_crystal": -0.85}]}, "−3": {"guest": -1.45, "nearest_neighbours": [{"element": "Ca", "count": 1, "mean_charge": 1.36, "in_the_perfect_crystal": 1.69}, {"element": "F", "count": 1, "mean_charge": -0.87, "in_the_perfect_crystal": -0.85}]}, "−4": {"guest": -2.02, "nearest_neighbours": [{"element": "Ca", "count": 3, "mean_charge": 1.47, "in_the_perfect_crystal": 1.69}, {"element": "F", "count": 1, "mean_charge": -0.88, "in_the_perfect_crystal": -0.85}]}}}, "second_code": {"method": "Our DFT code repeated the stable states in r²SCAN as single points on VASP's structures and spins, with its own PAW files and its own energies of the elements. It then searched each for a lower electronic state, with the spin free and the atoms held. The structures, the band edges, any change in a larger supercell and any hydrogen-like estimate are taken from the first calculation, so those aren't checked.", "levels_above_valence_band": {"(+4/+3)": {"VASP_eV": 0.39, "dft_eV": 0.42, "difference_as_percent_of_the_gap": 0.4}, "(+3/+2)": {"VASP_eV": 3.33, "dft_eV": 3.48, "difference_as_percent_of_the_gap": 1.6}, "(+2/+1)": {"VASP_eV": 5.72, "dft_eV": 5.83, "difference_as_percent_of_the_gap": 1.2}, "(+1/−1)": {"VASP_eV": 8.22, "dft_eV": 8.15, "difference_as_percent_of_the_gap": -0.8}, "(−1/−3)": {"VASP_eV": 8.76, "dft_eV": 8.77, "difference_as_percent_of_the_gap": 0.2}, "(−3/−4)": {"VASP_eV": 9.34, "dft_eV": 9.33, "difference_as_percent_of_the_gap": -0.1}}, "formation_energy_from_the_elements_in_mid_gap": {"VASP_eV": 2.2, "dft_eV": 2.02, "difference_as_percent": -8.1}, "search_by_charge": {"+4": "It found no state more than 0.05 eV lower.", "+3": "It found no state more than 0.05 eV lower.", "+2": "It found no state more than 0.05 eV lower.", "+1": "It found no state more than 0.05 eV lower.", "−1": "It found no state more than 0.05 eV lower.", "−3": "It found no state more than 0.05 eV lower.", "−4": "It found no state more than 0.05 eV lower."}}}, "HSE06": {"method": {"name": "HSE06 supercell at one k-point, with the atoms relaxed from where r²SCAN left them after a search in PBEsol, and corrected for its size, with r²SCAN's changes of energy in a larger supercell of 117 atoms", "program": "Our DFT code, after the semilocal runs in VASP 6.6.1, with our own scripts for the search, the relaxations and the size correction", "known_error": "As it's run here, against 9 measured levels of interstitials (all in Si or Ge), this method was 0.13 eV off on average, or 12% of the gap (28% at worst), where guessing mid-gap is 26% off. Any that it didn't find in the gap (2) count as at its edge. That missed our pass mark, since it lacked over a fifth of the levels. It gave no value for 1 more. The tests of the method as it's run here weren't blind: the calculation, and our rules for which values count, were refined after results on those cases had been seen, though nothing was fitted to them."}, "values": {"host_band_gap_eV": 9.44, "further_charges_may_be_stable": true, "transition_levels": [{"charges": "+3/+2", "above_valence_band_eV": 3.26, "below_conduction_band_eV": 6.18}, {"charges": "+2/+1", "above_valence_band_eV": 5.93, "below_conduction_band_eV": 3.52}, {"charges": "+1/-1", "above_valence_band_eV": 8.37, "below_conduction_band_eV": 1.08}, {"charges": "-1/-3", "above_valence_band_eV": 8.95, "below_conduction_band_eV": 0.49}, {"charges": "-3/-4", "above_valence_band_eV": 9.41, "below_conduction_band_eV": 0.03}], "capture_of_a_carrier": {"charge_before": 1, "captures": "hole", "zero_phonon_line_eV": 5.93, "relaxation_energy_eV": 2.23, "mean_phonon_energy_meV": 45, "huang_rhys_factor": 49.3, "classical_barrier_to_nonradiative_capture_eV": 1.53, "emission_peak_if_radiative_eV": 3.7, "emission_width_at_300_K_eV": 0.89}}}, "DD-RSH-CAM": {"method": {"name": "DD-RSH-CAM supercell at one k-point, with the atoms relaxed from where r²SCAN left them after a search in PBEsol, and corrected for its size, with r²SCAN's changes of energy in a larger supercell of 117 atoms", "program": "Our DFT code, after the semilocal runs in VASP 6.6.1, with our own scripts for the search, the relaxations and the size correction", "known_error": "As it's run here, against 9 measured levels of interstitials (all in Si or Ge), this method was 0.23 eV off on average, or 20% of the gap (54% at worst), and mostly too high, where guessing mid-gap is 26% off. Any that it didn't find in the gap (2) count as at its edge. That missed our pass mark, since it lacked over a fifth of the levels. It gave no value for 1 more. The tests of the method as it's run here weren't blind: the calculation, and our rules for which values count, were refined after results on those cases had been seen, though nothing was fitted to them."}, "values": {"host_band_gap_eV": 13.34, "stable_charges": [4, 3, 2, 1, -1, -3, -4], "further_charges_may_be_stable": true, "transition_levels": [{"charges": "+4/+3", "above_valence_band_eV": 1.28, "below_conduction_band_eV": 12.06}, {"charges": "+3/+2", "above_valence_band_eV": 6.04, "below_conduction_band_eV": 7.3}, {"charges": "+2/+1", "above_valence_band_eV": 9.18, "below_conduction_band_eV": 4.17}, {"charges": "+1/-1", "above_valence_band_eV": 11.31, "below_conduction_band_eV": 2.03}, {"charges": "-1/-3", "above_valence_band_eV": 11.96, "below_conduction_band_eV": 1.39}, {"charges": "-3/-4", "above_valence_band_eV": 12.41, "below_conduction_band_eV": 0.93}]}}}, "formation_energy_from_the_elements_in_mid_gap": {"about": "The guest comes from its element at 0 K, and any atom that it replaces returns to its own, so no compound limits their chemical potentials. The Fermi level is in the middle of HSE06's gap, and each method has its own lowest charge there. The elements have r²SCAN's structures and magnetic orders in each method, but for weak moments and moves worth under 0.05 eV, and any change that r²SCAN found in a larger supercell is added in each. Unless it's noted otherwise, the r²SCAN and rev-vdW-DF2 values are VASP's, shifted by our DFT code's difference from it on single points in r²SCAN. The HSE06 value comes from the same code and supercells as its levels, with no dispersion forces. The rev-vdW-DF2 value comes from single points in VASP on r²SCAN's structures and spins, at each charge within 0.5 eV of the lowest in r²SCAN. HSE06's and rev-vdW-DF2's formation energies haven't been checked against measurements. HSE06's value rests on elemental Cr, and a hybrid is poorly suited to a magnetic metal.", "r²SCAN": {"program": "VASP, shifted towards our DFT code", "charge": 2, "energy_eV": 2.02}, "HSE06": {"program": "our DFT code", "charge": 2, "energy_eV": 1.5, "by_charge_with_fermi_level_at_valence_band_top_eV": {"+3": -11.2, "+2": -7.94, "+1": -2.01, "−1": 14.72, "−3": 32.62, "−4": 42.04}}, "rev-vdW-DF2": {"program": "VASP, shifted towards our DFT code", "charge": 2, "energy_eV": 2.97}, "agreement": {"on_the_sign": "they agree", "spread_eV": 1.47, "spread_as_percent_of_the_mean_size": 68}}, "explaining_quantities": {"about": "These are for the first supercell, and the charges that came out stable, except those whose energy is only an estimate. Each functional relaxes from the last one's structure, and stops once it's predicted to gain under 8 meV more (16 in r²SCAN, after its first step), so distances may be a few hundredths of an Å off its own minimum, or still the last one's. One k-point can split bonds that should be equal, by as much as 6% for a soft centre in a narrow gap, and so a splitting of that size doesn't show a real distortion. A guest's move off its site may be false too. Orbitals are Kohn–Sham ones at the supercell's one k-point, which misses the band edges, and count from that functional's own valence-band top with no correction for the cell's charge, so they aren't transition levels. The nearest atoms needn't all be bonded.", "host_band_edges_on_r²SCAN's_structure_with_the_mean_potentials_aligned": {"r²SCAN": {"valence_band_top_eV": 0.0, "conduction_band_bottom_eV": 8.04}, "HSE06": {"valence_band_top_eV": -1.04, "conduction_band_bottom_eV": 8.41}}, "host_static_permittivity_in_r²SCAN_principal_values": [7.2, 7.2, 7.2], "r²SCAN": {"moments_and_shares": "within VASP's atomic spheres", "by_charge": {"+2": {"nearest_atoms_Å": {"F": [2.03, 2.03, 2.04, 2.04, 2.37, 2.37, 2.39, 2.39]}, "largest_move_of_a_host_atom_Å": 0.34, "the_cell's_moment_μB": 4, "moment_on_the_guest_μB": 3.4, "highest_filled_orbital": {"eV": 3.62, "percent_on_the_guest": 86}, "lowest_empty_orbital": {"eV": 5.3, "percent_on_the_guest": 86}}, "+1": {"nearest_atoms_Å": {"F": [2.33, 2.33, 2.33, 2.33, 2.33, 2.34, 2.34, 2.34], "Ca": [2.87, 2.87, 2.87, 2.87]}, "largest_move_of_a_host_atom_Å": 0.15, "the_cell's_moment_μB": 5, "moment_on_the_guest_μB": 4.03, "highest_filled_orbital": {"eV": 5.6, "percent_on_the_guest": 92}, "lowest_empty_orbital": {"eV": 7.99, "percent_on_the_guest": 21}}, "-1": {"nearest_atoms_Å": {"F": [2.26, 2.38, 2.44, 2.45]}, "largest_move_of_a_host_atom_Å": 3.44, "the_cell's_moment_μB": 5, "moment_on_the_guest_μB": 3.84, "highest_filled_orbital": {"eV": 5.1, "percent_on_the_guest": 18}, "lowest_empty_orbital": {"eV": 6.92, "percent_on_the_guest": 19}}, "-3": {"nearest_atoms_Å": {"F": [2.29], "Ca": [2.74, 2.86, 2.86]}, "largest_move_of_a_host_atom_Å": 1.94, "the_cell's_moment_μB": 3, "moment_on_the_guest_μB": 3.7, "highest_filled_orbital": {"eV": 6.09, "percent_on_the_guest": 21}, "lowest_empty_orbital": {"eV": 7.29, "percent_on_the_guest": 15}}, "-4": {"nearest_atoms_Å": {"F": [2.47, 3.07, 3.08], "Ca": [2.65, 2.84, 2.92]}, "largest_move_of_a_host_atom_Å": 1.99, "the_cell's_moment_μB": 4, "moment_on_the_guest_μB": 3.68, "highest_filled_orbital": {"eV": 6.54, "percent_on_the_guest": 15}, "lowest_empty_orbital": {"eV": 7.21, "percent_on_the_guest": 17}}}}, "HSE06": {"moments_and_shares": "Hirshfeld's and Voronoi's, in our DFT code", "by_charge": {"+2": {"nearest_atoms_Å": {"F": [2.03, 2.03, 2.04, 2.04, 2.38, 2.38, 2.39, 2.4]}, "largest_move_of_a_host_atom_Å": 0.34, "the_cell's_moment_μB": 4, "moment_on_the_guest_μB": 3.59, "highest_filled_orbital": {"eV": 3.27, "percent_on_the_guest": 79}, "lowest_empty_orbital": {"eV": 7.69, "percent_on_the_guest": 80}}, "+1": {"nearest_atoms_Å": {"F": [2.34, 2.34, 2.34, 2.34, 2.34, 2.34, 2.34, 2.34], "Ca": [2.88, 2.88, 2.88, 2.88]}, "largest_move_of_a_host_atom_Å": 0.17, "the_cell's_moment_μB": 5, "moment_on_the_guest_μB": 4.35, "highest_filled_orbital": {"eV": 5.7, "percent_on_the_guest": 86}, "lowest_empty_orbital": {"eV": 9.56, "percent_on_the_guest": 17}}, "-1": {"nearest_atoms_Å": {"F": [2.28, 2.41, 2.48, 2.48]}, "largest_move_of_a_host_atom_Å": 3.42, "the_cell's_moment_μB": 5, "moment_on_the_guest_μB": 4.49, "highest_filled_orbital": {"eV": 6.01, "percent_on_the_guest": 28}, "lowest_empty_orbital": {"eV": 8.38, "percent_on_the_guest": 16}}, "-3": {"nearest_atoms_Å": {"F": [2.35, 2.93, 2.93], "Ca": [2.74, 2.87, 2.87]}, "largest_move_of_a_host_atom_Å": 1.94, "the_cell's_moment_μB": 3, "moment_on_the_guest_μB": 4.17, "highest_filled_orbital": {"eV": 7.04, "percent_on_the_guest": 19}, "lowest_empty_orbital": {"eV": 8.63, "percent_on_the_guest": 24}}, "-4": {"nearest_atoms_Å": {"Ca": [2.65, 2.87, 2.97, 3.07, 3.21], "F": [2.66, 3.07, 3.09]}, "largest_move_of_a_host_atom_Å": 1.98, "the_cell's_moment_μB": 4, "moment_on_the_guest_μB": 4.37, "highest_filled_orbital": {"eV": 7.43, "percent_on_the_guest": 28}, "lowest_empty_orbital": {"eV": 8.49, "percent_on_the_guest": 26}}}}, "DD-RSH-CAM": {"moments_and_shares": "Hirshfeld's and Voronoi's, in our DFT code", "by_charge": {"+2": {"nearest_atoms_Å": {"F": [2.01, 2.01, 2.03, 2.03, 2.37, 2.37, 2.39, 2.39]}, "largest_move_of_a_host_atom_Å": 0.35, "the_cell's_moment_μB": 4, "moment_on_the_guest_μB": 3.64, "highest_filled_orbital": {"eV": 3.0, "percent_on_the_guest": 77}, "lowest_empty_orbital": {"eV": 13.67, "percent_on_the_guest": 3}}, "+1": {"nearest_atoms_Å": {"F": [2.33, 2.33, 2.33, 2.33, 2.33, 2.33, 2.33, 2.33], "Ca": [2.88, 2.88, 2.88, 2.88]}, "largest_move_of_a_host_atom_Å": 0.17, "the_cell's_moment_μB": 5, "moment_on_the_guest_μB": 4.44, "highest_filled_orbital": {"eV": 5.93, "percent_on_the_guest": 87}, "lowest_empty_orbital": {"eV": 13.68, "percent_on_the_guest": 8}}, "-1": {"nearest_atoms_Å": {"F": [2.3, 2.39, 2.48, 2.49], "Ca": [2.86]}, "largest_move_of_a_host_atom_Å": 3.37, "the_cell's_moment_μB": 5, "moment_on_the_guest_μB": 4.61, "highest_filled_orbital": {"eV": 7.96, "percent_on_the_guest": 27}, "lowest_empty_orbital": {"eV": 12.34, "percent_on_the_guest": 13}}, "-3": {"nearest_atoms_Å": {"F": [2.41, 2.88, 2.89], "Ca": [2.83, 2.89, 2.89]}, "largest_move_of_a_host_atom_Å": 1.97, "the_cell's_moment_μB": 3, "moment_on_the_guest_μB": 4.36, "highest_filled_orbital": {"eV": 9.04, "percent_on_the_guest": 16}, "lowest_empty_orbital": {"eV": 12.56, "percent_on_the_guest": 21}}, "-4": {"nearest_atoms_Å": {"Ca": [2.66, 2.89, 3.0, 3.09, 3.22], "F": [2.76, 3.05, 3.13]}, "largest_move_of_a_host_atom_Å": 2.01, "the_cell's_moment_μB": 4, "moment_on_the_guest_μB": 4.53, "highest_filled_orbital": {"eV": 9.42, "percent_on_the_guest": 20}, "lowest_empty_orbital": {"eV": 12.37, "percent_on_the_guest": 25}}}}}, "structure": {"host": {"relaxed_in": "r²SCAN", "relaxed_by": "our DFT code", "cell": {"a": 5.438}, "sites": [["Ca", "4a", 0, 0, 0], ["F", "8c", 0.25, 0.25, 0.25]], "starting_structure": "a measured one from the Crystallography Open Database"}, "defect_in_r²SCAN": {"supercell_vectors_Å": [[-2.719, 5.438, 8.157], [8.157, 5.438, 2.719], [-8.157, 5.438, -2.719]], "the_16_nearest_atoms_from_the_guest_by_charge_Å": {"+4": [["F", 1.14, -1.15, -1.14], ["F", -1.14, 1.14, -1.14], ["F", -1.14, -1.15, 1.14], ["F", 1.14, 1.15, 1.14], ["F", 1.14, -1.15, 1.15], ["F", -1.15, 1.15, 1.14], ["F", 1.15, 1.15, -1.14], ["F", -1.14, -1.15, -1.15], ["Ca", 3.0, 0.0, 0.01], ["Ca", -0.02, 0.0, 3.0], ["Ca", 0.02, 0.0, -3.0], ["Ca", -3.0, 0.0, -0.02], ["Ca", 0.0, 3.04, 0.0], ["Ca", 0.0, -3.05, 0.0], ["F", 1.39, 1.37, 4.0], ["F", 4.0, -1.37, -1.39]], "+3": [["F", -1.21, -0.94, -1.2], ["F", 1.21, 0.94, 1.2], ["F", -1.17, 1.19, 1.0], ["F", 1.17, -1.19, -1.01], ["F", 1.0, 1.2, -1.18], ["F", -1.0, -1.2, 1.17], ["F", 1.43, -1.51, 1.42], ["F", -1.44, 1.51, -1.43], ["Ca", 0.07, -0.09, 2.98], ["Ca", -0.08, 0.1, -2.98], ["Ca", 2.99, -0.12, 0.1], ["Ca", -2.99, 0.12, -0.11], ["Ca", 0.11, -3.03, 0.1], ["Ca", -0.12, 3.03, -0.11], ["F", 1.37, 3.91, 1.33], ["F", -1.38, -3.91, -1.34]], "+2": [["F", -1.23, -1.13, 1.14], ["F", 1.23, 1.14, -1.14], ["F", 1.24, -1.13, 1.16], ["F", -1.24, 1.13, -1.16], ["F", 1.32, -1.4, -1.38], ["F", -1.33, 1.41, 1.37], ["F", 1.33, 1.42, 1.39], ["F", -1.33, -1.41, -1.4], ["Ca", -0.01, 0.1, 2.91], ["Ca", 0.01, -0.1, -2.92], ["Ca", 0.0, -2.94, -0.1], ["Ca", 0.0, 2.94, 0.09], ["Ca", 2.96, 0.02, 0.01], ["Ca", -2.96, -0.01, -0.01], ["F", 1.38, -4.0, 1.34], ["F", 1.36, -1.34, 4.01]], "+1": [["F", -1.34, -1.34, -1.35], ["F", 1.34, 1.35, 1.35], ["F", 1.34, -1.35, 1.35], ["F", 1.35, -1.35, -1.34], ["F", -1.34, 1.35, -1.35], ["F", -1.35, 1.35, 1.35], ["F", 1.36, 1.35, -1.35], ["F", -1.36, -1.35, 1.35], ["Ca", 2.87, 0.0, 0.01], ["Ca", 0.01, 0.0, -2.87], ["Ca", -2.87, 0.0, -0.01], ["Ca", -0.01, 0.0, 2.87], ["Ca", 0.0, -2.87, 0.0], ["Ca", 0.0, 2.87, 0.0], ["F", -1.36, 1.36, -4.09], ["F", 1.36, -1.37, 4.09]], "-1": [["F", -0.36, -1.42, -1.72], ["F", 1.88, -1.4, -0.42], ["F", -1.75, -1.66, 0.4], ["F", 0.46, -1.53, 1.85], ["Ca", 0.18, -2.88, 0.04], ["Ca", -2.9, 0.32, 0.18], ["Ca", 0.2, 0.4, -2.97], ["F", 2.13, 0.88, -1.93], ["F", -2.04, 0.3, 2.3], ["Ca", 0.18, 0.33, 3.09], ["Ca", 0.28, 3.16, 0.05], ["F", 2.28, 0.48, 2.19], ["Ca", 3.18, 0.42, 0.07], ["F", 2.38, 2.49, 0.32], ["Ca", -2.44, -2.2, 2.57], ["F", -3.84, -1.07, -1.33]], "-3": [["F", -1.57, -0.53, -1.57], ["Ca", 0.32, 2.71, 0.3], ["Ca", 0.37, -0.31, -2.82], ["Ca", -2.82, -0.3, 0.39], ["F", -1.73, -2.32, 0.43], ["F", 0.36, -2.34, -1.74], ["F", 2.46, -0.49, -1.85], ["F", -1.91, -0.44, 2.49], ["Ca", 3.21, -0.28, 0.34], ["Ca", 0.31, -0.28, 3.22], ["Ca", 0.32, -3.31, 0.31], ["F", 0.34, -2.37, 2.37], ["F", 2.36, -2.38, 0.34], ["F", 2.52, -0.46, 2.54], ["Ca", -2.31, 2.36, -2.42], ["F", -0.99, 3.82, -1.15]], "-4": [["F", -1.73, -0.81, -1.57], ["Ca", 0.19, 2.63, 0.33], ["Ca", 0.22, -0.5, -2.79], ["Ca", -2.84, -0.51, 0.43], ["F", 2.35, -0.7, -1.85], ["F", 0.28, -2.53, -1.74], ["Ca", 3.07, -0.47, 0.36], ["Ca", 0.15, -0.49, 3.21], ["F", -1.99, -2.62, 0.51], ["Ca", 0.16, -3.38, 0.37], ["F", -2.12, -0.63, 2.61], ["F", 2.27, -2.58, 0.39], ["F", 2.37, -0.67, 2.58], ["F", 0.19, -2.64, 2.5], ["Ca", -2.39, 2.17, -2.35], ["F", -1.14, 3.74, -1.09]]}}}, "notes": {"on all the methods": ["Charges from +4 to −4 were calculated, in a supercell of 60 atoms whose images lie 10.2 Å apart. There, at one mean-value k-point, away from Γ, VASP relaxed 149 defect structures with PBEsol, and then, with r²SCAN, the best at each charge that the defect held. A relaxation stops, often at its first step in the second functional, once it is predicted to gain under 4 meV more in the first or 8 meV in the second (16 after its first step), and that gain is counted. One that runs out of steps may have up to 50 meV left. The size correction (after Kumagai and Oba) uses a static permittivity of 7.2. Of the structures in PBEsol, 76 began from random places, at charges of +4, +3, +2, +1, −2, −3 and −4, and three of these came to no usable end. Where PBEsol left other forms near the best there, the lowest few were relaxed in r²SCAN too. Last, 20 in PBEsol began from the best structure of a nearby charge. That stage, with its finds carried to nearby charges, lowered the first supercell's own state by 0.50 eV at 0, 1.36 eV at −1, 0.44 eV at −2, 0.27 eV at −3 and 0.53 eV at −4. Since the first supercell's size can decide between close structures, eleven more of them, at charges of +4, +3, +1, −2, −3 and −4, were relaxed in r²SCAN in a larger one too. No clearly lower state came of that.", "Only its likeliest places and some random ones were calculated, so a lower one may have been missed.", "A guest that takes a host atom's site, and leaves that atom between the others, can count as this defect too, but the search often misses such forms. The values aren't compared with those of the two as separate defects, which may cost less.", "Only the nearest neighbours are listed, so longer bonds may be left out.", "Every value leaves out spin–orbit coupling, which in r²SCAN hardly changes the host's gap.", "The host was relaxed with its symmetry kept. On a coarser k-mesh that both codes took, VASP's gap with the supercell's PAW files differs from our DFT code's in HSE06 by −0.006 eV (−0.1%), and in DD-RSH-CAM by −0.030 eV (−0.2%).", "DD-RSH-CAM's share of exact exchange comes from the electronic permittivity in r²SCAN, and wasn't made self-consistent. Fitted to the screening in the random-phase approximation on r²SCAN's bands, its inverse range is 1.51 Å⁻¹.", "The search can still miss a lower structure. In 91 settled defects of a random sample, twelve further random starting structures at each charge that they held lowered the least energy at some Fermi level by over 0.1 eV in 11, in r²SCAN's first supercell. The median of those falls was 0.4 eV (17% of the gap), and the largest 1.9 eV. Counting unstable charges too, 27 of 424 states fell by over 0.1 eV. This record's values include no such further random structures.", "At a charge of −2 and −3, the stage with random starts replaced the search's earlier state, for a gain of under 0.5 eV. That earlier state may not have gone on to any larger supercell or hybrid, where it could be the lower. ", "To scale any error here, 0.1 eV is 1.1% of this crystal's gap in HSE06. The tests and other runs of ours that the methods' notes cite mostly used earlier builds of the programs."], "on r²SCAN": ["Aligned by the mean electrostatic potential, HSE06's valence-band top lies 1.04 eV below r²SCAN's, and its conduction-band bottom 0.37 eV above r²SCAN's, whose gap is 8.04 eV with the supercell's settings. Unless it is said below, a deep level stays put while those edges move, so its depth changes by that edge's shift.", "With r²SCAN, VASP also relaxed the states that are stable or nearly so in a larger supercell, of 117 atoms whose images lie 12.8 Å apart, and corrected them likewise. That changed their energies by −0.14 eV at +4, −0.10 eV at +3, −0.14 eV at +2, −0.06 eV at +1, +0.11 eV at 0, −0.26 eV at −1, +0.57 eV at −2, +0.45 eV at −3 and +0.28 eV at −4. The results include those changes, while the structures and the relaxation that follows a capture are the first cell's. Any other charge takes the change of the nearest one that was repeated. Counting from the valence-band top, the first cell alone gave (+4/+3) at 0.35 eV; (+3/+2) at 3.37 eV; (+2/+1) at 5.63 eV; (+1/−2) at 8.25 eV; (−2/−3) at 8.72 eV. A still larger cell might move (+1/−1), (−1/−3), (−3/−4) and the formation energy by up to as much again, either way.", "The level (+1/−1) takes more than one electron at once (negative U), and there the charge 0 lies 0.58 eV higher. The level (−1/−3) takes more than one electron at once (negative U), and there the charge −2 lies 0.16 eV higher.", "At a charge of +2, with four unpaired electrons and 96% of the atoms' spin on one Cr, it has 8 F at 2.03 to 2.39 Å. At a charge of +1, with five unpaired electrons and 95% of the atoms' spin on one Cr, it has 8 F at 2.33 Å. At a charge of −1, with five unpaired electrons and 95% of the atoms' spin on one Cr, it has 4 F at 2.26 to 2.45 Å, and one F atom has moved 3.4 Å off its site.", "Of that relaxation, 0.74 eV is the correction for the cell's size, mostly for the ions' polarisation beyond it. The motion and its forces are only those within the cell. By the forces that set off that motion, the phonons' mean energy is 46 meV, and so the Huang–Rhys factor is 48. That makes the band 0.75 eV wide at half its height in the cold, and 0.89 eV at 300 K. The two states' parabolas cross 1.4 eV up, which is the classical barrier to capture without light. Any error in HSE06's gap passes into these energies. Stiff modes rule the phonons' mean energy, so the Huang–Rhys factor is a lower bound. This isn't the light of a transition within Cr's own d or f shells, which wasn't calculated. The hole is taken from its band's edge, though by this method it first traps itself in this crystal, by 1.76 eV, which would lower the zero-phonon line by as much. In our tests of an earlier version of this method in GaN, emission peaks were 0.15 to 0.9 eV too low, or 4 to 26% of its gap.", "At a charge of +4 and 0 at least one starting structure didn't settle, or moved atoms too far out for this cell, and is left out. Where Cr has a partly filled d or f shell, its levels are less sure, since r²SCAN misplaces such a shell. That near the conduction-band bottom, and at so high a charge, (−3/−4) may not lie in the gap at all, given the error of the correction for the cell's size. The search stops at a charge of −4, though the defect may have room for more electrons. So a level may be missing, and the formation energy too high where the Fermi level is high.", "With the Fermi level less than 3.71 eV above the valence-band top its energy is below zero, so it would form until it had pushed the Fermi level back.", "The size correction reaches 5.7 eV in the first supercell, so the energy at a charge of +4, +3, +2 and −4 is less sure. The level (+4/+3) lies inside r²SCAN's own valence band, and would leave the gap if it moved with that edge to HSE06's. The level (−3/−4) lies inside r²SCAN's own conduction band, and would leave the gap if it moved with that edge to HSE06's. By this method, the last hole at a charge of +4 is bound hardly more deeply, if at all, than one that traps itself in the perfect crystal, which gains 1.76 eV with its self-interaction avoided. So it may belong or pass to the host, and that charge may not be stable. Its structure at a charge of −3 and −4 isn't described here, and may differ by bonds that are broken or made. HSE06 often makes so wide a gap too narrow, by a few tenths of an eV or, in the widest, by over 2 eV, so levels may lie further from one edge or both than is given, and one just inside the true gap may be missed. The edges' error also passes into the formation energies of charged states, and of those with a shallow or localised carrier.", "The chemical potentials rest on energies at 0 K in r²SCAN, by our DFT code, of the elements, the host and any competing phases, each relaxed within its symmetry and searched for lower magnetic states in small cells. Those phases were picked from lists of known and predicted crystals by earlier calculations and learned potentials' estimates, so one may have been missed. Unmeasured cells that seem to be only the host with a little of the guest weren't counted."], "on HSE06": ["Our DFT code then relaxed the perfect cell and ten of the defect's structures in HSE06, on the same lattice. The perfect cell's atoms hardly moved. The valence-band top is the perfect cell's highest level, moved by HSE06's step from its k-point to the true top, and the gap of 9.4 eV is HSE06's by our DFT code.", "At each structure's end our DFT code searched for a lower electronic state, with the net spin free. The atoms were held in that search, so it can miss a state that is lower only once they have moved. For the states that count it found none more than 0.03 eV lower.", "With r²SCAN, VASP also relaxed the states that are stable or nearly so in a larger supercell, of 117 atoms whose images lie 12.8 Å apart, and corrected them likewise. That changed their energies by −0.14 eV at +4, −0.10 eV at +3, −0.14 eV at +2, −0.06 eV at +1, +0.11 eV at 0, −0.26 eV at −1, +0.57 eV at −2, +0.45 eV at −3 and +0.28 eV at −4. HSE06 wasn't run in that cell, and its energies at those charges are given the same changes. A still larger cell might move a level by up to as much again, either way. Any other charge takes the change of the nearest one that was repeated.", "As the Fermi level rises through the gap, the defect's charge goes from +3 to +2, then +1, then −1, then −3, then −4. (+3/+2) lies 3.26 eV above the valence-band top and 6.18 eV below the conduction-band bottom. (+2/+1) lies 5.93 eV above the valence-band top and 3.52 eV below the conduction-band bottom. (+1/−1) lies 8.37 eV above the valence-band top and 1.08 eV below the conduction-band bottom. It takes more than one electron at once (negative U), and there the charge 0 lies 0.69 eV higher. (−1/−3) lies 8.95 eV above the valence-band top and 0.49 eV below the conduction-band bottom. It takes more than one electron at once (negative U), and there the charge −2 lies 0.17 eV higher. (−3/−4) lies 9.41 eV above the valence-band top and 0.03 eV below the conduction-band bottom.", "At a charge of +2, with four unpaired electrons and 90% of the atoms' spin on one Cr, it has 8 F at 2.03 to 2.40 Å. At a charge of +1, with five unpaired electrons and 87% of the atoms' spin on one Cr, it has 8 F at 2.34 Å. At a charge of −1, with five unpaired electrons and 87% of the atoms' spin on one Cr, it has 4 F at 2.28 to 2.48 Å, and one F atom has moved 3.4 Å off its site.", "The defect's own relaxation in HSE06 gained 0.03 eV at +4, 0.03 eV at +3, 0.01 eV at +2, 0.02 eV at +1, 0.01 eV at 0, 0.04 eV at −1, 0.03 eV at −2, 0.04 eV at −3 and 0.05 eV at −4.", "At a charge of +1 the defect can capture a hole from the valence-band top, which frees 5.93 eV. The atoms then move, by 3.7 amu^½ Å in mass-weighted distance, and give 2.23 eV to phonons, so the emission peaks at 3.70 eV. Of that relaxation, 0.73 eV is the correction for the cell's size, mostly for the ions' polarisation beyond it. The motion and its forces are only those within the cell. By the forces that set off that motion, the phonons' mean energy is 45 meV, and so the Huang–Rhys factor is 49. That makes the band 0.75 eV wide at half its height in the cold, and 0.89 eV at 300 K. The two states' parabolas cross 1.5 eV up, which is the classical barrier to capture without light. Any error in HSE06's gap passes into these energies. Stiff modes rule the phonons' mean energy, so the Huang–Rhys factor is a lower bound. This isn't the light of a transition within Cr's own d or f shells, which wasn't calculated. This hybrid's light, as it's calculated here, wasn't checked against measurement.", "At a charge of +4 and 0 at least one starting structure didn't settle, or moved atoms too far out for this cell, and is left out. Where Cr has a partly filled d or f shell, its levels are less sure, since its starting structures and spins come from semilocal functionals, and a hybrid too can misplace such a shell. That near the conduction-band bottom, and at so high a charge, (−3/−4) may not lie in the gap at all, given the error of the correction for the cell's size. The search stops at a charge of −4, though the defect may have room for more electrons. So a level may be missing where the Fermi level is high.", "HSE06 often makes so wide a gap too narrow, by a few tenths of an eV or, in the widest, by over 2 eV, so levels may lie further from one edge or both than is given, and one just inside the true gap may be missed."], "on DD-RSH-CAM": ["Our DFT code then relaxed the perfect cell and ten of the defect's structures in DD-RSH-CAM, on the same lattice. The perfect cell's atoms hardly moved. The valence-band top is the perfect cell's highest level, moved by DD-RSH-CAM's step from its k-point to the true top, and the gap of 13.3 eV is DD-RSH-CAM's by our DFT code. DD-RSH-CAM's share of exact exchange falls from 100% at short range to 46% at long range, which is the inverse of the crystal's electronic permittivity, and is half way between at 0.3 Å.", "At each structure's end our DFT code searched for a lower electronic state, with the net spin free. The atoms were held in that search, so it can miss a state that is lower only once they have moved. For the states that count it found none more than 0.03 eV lower.", "With r²SCAN, VASP also relaxed the states that are stable or nearly so in a larger supercell, of 117 atoms whose images lie 12.8 Å apart, and corrected them likewise. That changed their energies by −0.14 eV at +4, −0.10 eV at +3, −0.14 eV at +2, −0.06 eV at +1, +0.11 eV at 0, −0.26 eV at −1, +0.57 eV at −2, +0.45 eV at −3 and +0.28 eV at −4. DD-RSH-CAM wasn't run in that cell, and its energies at those charges are given the same changes. A still larger cell might move a level by up to as much again, either way. Any other charge takes the change of the nearest one that was repeated.", "As the Fermi level rises through the gap, the defect's charge goes from +4 to +3, then +2, then +1, then −1, then −3, then −4. (+4/+3) lies 1.28 eV above the valence-band top and 12.06 eV below the conduction-band bottom. (+3/+2) lies 6.04 eV above the valence-band top and 7.30 eV below the conduction-band bottom. (+2/+1) lies 9.18 eV above the valence-band top and 4.17 eV below the conduction-band bottom. (+1/−1) lies 11.31 eV above the valence-band top and 2.03 eV below the conduction-band bottom. It takes more than one electron at once (negative U), and there the charge −2 lies 0.11 eV higher. (−3/−4) lies 12.41 eV above the valence-band top and 0.93 eV below the conduction-band bottom.", "That puts (+4/+3) 9.06 eV, (+3/+2) 6.11 eV, (+2/+1) 3.73 eV, (+1/−1) 1.22 eV, (−1/−3) 0.69 eV and (−3/−4) 0.10 eV below HSE06's conduction-band bottom.", "At a charge of +3, with three unpaired electrons and 92% of the atoms' spin on one Cr, it has 6 F at 1.90 Å. At a charge of +2, with four unpaired electrons and 91% of the atoms' spin on one Cr, it has 8 F at 2.01 to 2.39 Å. At a charge of +1, with five unpaired electrons and 89% of the atoms' spin on one Cr, it has 8 F at 2.33 Å. At a charge of −1, with five unpaired electrons and 88% of the atoms' spin on one Cr, it has 4 F at 2.30 to 2.49 Å, and one F atom has moved 3.4 Å off its site.", "The defect's own relaxation in DD-RSH-CAM gained 0.26 eV at +4, 0.17 eV at +3, 0.04 eV at +2, 0.02 eV at +1, 0.05 eV at 0, 0.11 eV at −1, 0.11 eV at −2, 0.13 eV at −3 and 0.17 eV at −4.", "At a charge of +3 the defect can capture an electron from the conduction-band bottom, which frees 7.30 eV. Of that relaxation, 0.59 eV is the correction for the cell's size, mostly for the ions' polarisation beyond it. The motion and its forces are only those within the cell. By the forces that set off that motion, the phonons' mean energy is 58 meV, and so the Huang–Rhys factor is 53. The two states' parabolas cross 1.5 eV up, which is the classical barrier to capture without light. Any error in DD-RSH-CAM's gap passes into these energies. Stiff modes rule the phonons' mean energy, so the Huang–Rhys factor is a lower bound. This isn't the light of a transition within Cr's own d or f shells, which wasn't calculated. This hybrid's light, as it's calculated here, wasn't checked against measurement.", "At a charge of +4 and 0 at least one starting structure didn't settle, or moved atoms too far out for this cell, and is left out. Where Cr has a partly filled d or f shell, its levels are less sure, since its starting structures and spins come from semilocal functionals, and a hybrid too can misplace such a shell. The search stops at a charge of −4, though the defect may have room for more electrons. So a level may be missing where the Fermi level is high.", "In the study in r²SCAN, the last hole at a charge of +4 is bound hardly more deeply, if at all, than one that traps itself in the perfect crystal, which gains 1.76 eV with its self-interaction avoided. So it may belong or pass to the host, and that charge may not be stable. In our tests on seven alkali halides, DD-RSH-CAM's gap was within 0.45 eV of the measured one in five, and 0.8 and 1.3 eV too wide in the two fluorides. So this gap may be too wide, and levels may lie nearer one edge or both than is given."]}, "run_times": ["HSE06 single point, with a search for lower states, in our DFT code, 2 runs (60 to 61 atoms): 194 to 1,458 s each on 8 vCPUs (AMD EPYC, Intel Xeon).", "HSE06 relaxation, with a search for lower states, in our DFT code, 12 runs (60 to 61 atoms): 82 to 1,872 s each on 8 vCPUs (AMD EPYC, Intel Xeon).", "HSE06 band edges of the host in our DFT code (3 atoms): 7 s on 16 vCPUs (AMD EPYC).", "DD-RSH-CAM single point, with a search for lower states, in our DFT code, 2 runs (60 to 61 atoms): 270 to 1,945 s each on 8 vCPUs (AMD EPYC, Intel Xeon).", "DD-RSH-CAM relaxation, with a search for lower states, in our DFT code, 12 runs (60 to 61 atoms): 139 to 5,423 s each on 8 vCPUs (AMD EPYC, Intel Xeon).", "DD-RSH-CAM band edges of the host in our DFT code (3 atoms): 8 s on 16 vCPUs (AMD EPYC).", "HSE06 single point of a reference in our DFT code (2 atoms): 29 s on 8 vCPUs (AMD EPYC).", "r²SCAN single point, with a search for lower states, in our DFT code, 8 runs (60 to 61 atoms): 30 to 405 s each on 8 vCPUs (AMD EPYC, Intel Xeon).", "r²SCAN single point of a reference in our DFT code (2 atoms): 15 s on 8 vCPUs (Intel Xeon)."]}